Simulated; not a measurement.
{"formula": "CaZn5", "space_group": "P6/mmm", "property": "Bader charges", "method": {"name": "r²SCAN, with Bader's analysis of the density", "program": "our DFT code", "known_error": "In our tests on over 100 crystals, our DFT code's and VASP's mean charges of an element differed by 0.01 e in the median, and by about 0.3 e at most, in perchlorates, where our DFT code's match a calculation with all the electrons."}, "notes": ["Sites are numbered by element in the order of the structure's list, and are given only where an element's atoms differ by 0.05 e or more.", "A Bader charge is not an oxidation state: in a salt it's usually smaller, and in an alloy it also counts how the atoms share the space.", "Our own script averages the atoms' charges, and gives any maximum of the density on a bond between two like atoms of a non-metal or metalloid to those atoms.", "Electrons between the atoms, as in an electride, count as an atom's unless the density has a maximum there."], "structure": {"cell": {"a": 5.317, "c": 4.169}, "sites": [["Ca", "1a", 0, 0, 0], ["Zn", "2c", "1/3", "2/3", 0], ["Zn", "3g", 0.5, 0, 0.5]], "relaxed_in": "r²SCAN", "starting_structure": "a calculated one from the Materials Project"}, "values": {"mean_charges_e": {"Ca": 1.37, "Zn": -0.27}, "charges_of_unlike_sites_e": {"Zn1": -0.23, "Zn2": -0.3}, "mean_basin_volumes_Å3": {"Ca": 14.2, "Zn": 17.6}}, "ground_state": {"method": "r²SCAN", "program": "our DFT code", "energy_above_hull_meV_per_atom": 0, "magnetic_order": "none"}, "run_times": {"this_property": ["Our DFT code, r²SCAN single point with Bader charges (6 atoms, 1,200 k-points): 14 s on 4 vCPUs (AMD EPYC)."]}}